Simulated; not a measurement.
{"formula": "NH4PbI3", "space_group": "Pnma", "property": "spin–orbit splittings at the band edges", "method": {"name": "r²SCAN with spin–orbit coupling", "program": "dft", "known_error": "In our tests on 11 semiconductors with no atom heavier than tellurium, r²SCAN's split-off energies were typically 5% under the measured ones (in Carrier and Wei, arXiv:cond-mat/0403409), while its gaps are usually too narrow, and its spin splittings have had only one test against measurement (Sakano et al., arXiv:1205.3005)."}, "notes": ["The bands, and so the gap, were made self-consistent with spin–orbit coupling, with no atom moved.", "The crystal has an inversion, which with time reversal keeps every level twofold, so no band's spins are split.", "Coordinates of k are in the reciprocal axes of the conventional cell.", "The remaining notes are on the crystal's structure and ground state.", "Without spin–orbit coupling, the gap in r²SCAN+rVV10 of a halide of Tl or Pb is typically about 10% too narrow.", "With spin–orbit coupling a gap in r²SCAN+rVV10 is usually too narrow, so it needn't be nearer the real one than the gap without."], "caution": "The crystal's structure or ground state is in some doubt; see the notes after the results.", "structure": {"cell": {"a": 10.471, "b": 4.721, "c": 16.996}, "sites": [["N", "4c", 0.0602, 0.25, 0.1762], ["H", "4c", 0.0332, 0.25, 0.1181], ["H", "4c", -0.0197, 0.25, 0.2111], ["H", "8d", 0.1146, 0.0742, 0.1891], ["Pb", "4c", 0.3344, 0.25, 0.9395], ["I", "4c", 0.2154, 0.25, 0.7715], ["I", "4c", 0.3453, 0.25, 0.507], ["I", "4c", 0.472, 0.25, 0.1139]], "relaxed_in": "r²SCAN+rVV10", "starting_structure": "a measured one from the Crystallography Open Database"}, "values": {"r²SCAN_gap_without_the_coupling_eV": 2.8, "r²SCAN_gap_with_the_coupling_eV": 2.11, "valence_top_at": "near k = (0, 0.15, 0)", "conduction_bottom_at": "near k = (0.42, 0, 0)", "valence_spin_splitting_meV": 0, "valence_spin_splitting_coefficient_α_eV_Å": 0, "conduction_spin_splitting_meV": 0, "conduction_spin_splitting_coefficient_α_eV_Å": 0}, "ground_state": {"method": "r²SCAN+rVV10", "program": "dft", "energy_above_hull_meV_per_atom": 2, "magnetic_order": "none"}, "notes_on_the_results": {"notes": ["Without the coupling, neither edge is a threefold level that lies clear of the other bands, so no split-off energy is given.", "The remaining notes are on the crystal's structure and ground state.", "Learned potentials relaxed some other structures of this formula and put them higher, and DFT didn't calculate them, so one may still be lower.", "The ground state's band edges weren't searched for again with spin–orbit coupling, so its gap with that may be too wide."]}, "run_times": {"this_property": ["r²SCAN single point (36 atoms, 12 k-points): 28 s on 4 vCPUs (AMD EPYC).", "r²SCAN single point (36 atoms, 48 k-points): 8 s on 16 vCPUs (AMD EPYC).", "r²SCAN single point with band energies, 3 runs (36 atoms, 12 k-points): from 13 s (bands at 14 k-points) to 27 s (bands at 37 k-points) on 16 vCPUs (AMD EPYC), summing to 57 s.", "r²SCAN+SOC single point with band energies (36 atoms, 12 k-points, with a search for the band edges over many further k-points): 31 s on 16 vCPUs (AMD EPYC).", "Together these used 27 vCPU-minutes."]}}